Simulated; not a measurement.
{"formula": "Hf7TiO16", "space_group": "P-1", "property": "relaxed structure and formation energy", "method": {"name": "r²SCAN", "program": "dft", "known_error": "On oxides and halides in our tests, it missed measured formation enthalpies by 0.07 eV per atom and volumes by 1% on average. Its competing phases and elements may have used one too. Put on one zero, their energies agreed within 0.13 meV per atom in nine of ten, but about one magnetic run in fifty ended in another state."}, "notes": ["A learned potential took the relaxation's first steps, and DFT finished it. No distortion of lower symmetry was looked for, except any that an order of spins or orbitals brings, so the crystal may be unstable against one.", "The values with spin–orbit coupling rest on a further run, with no atom moved. All the others leave it out.", "The hull is built from a list of measured and predicted phases of these elements, in the same method. Most of those were relaxed by a learned potential and then loosely by DFT, which in a few left the potential's cell as it was.", "In our tests the cohesive energies of 22 transition metals missed by 0.4 eV per atom on average, and a compound carries its elements' errors in proportion.", "A label such as Hf1 counts that element's sites, in the structure's order.", "The formation energy is relative to hcp Hf, ω-Ti (lower in r²SCAN than its usual form) and O₂ molecules.", "Our list of phases has no other structure of this formula, so none was compared.", "In a wide-gap oxide of Ti, V, Nb, Ta, Mo or W, the gap in r²SCAN is typically 0 to 15% below the measured edge of absorption, by our tests."], "caution": "Some of these results are doubtful; see the notes after them.", "structure": {"cell": {"a": 8.411, "b": 8.476, "c": 9.424, "alpha": 111.07, "beta": 107.69, "gamma": 104.98}, "sites": [["Hf", "2i", 0.1209, 0.3688, 0.0363], ["Hf", "2i", 0.124, 0.8671, 0.5358], ["Hf", "2i", 0.1643, 0.1606, 0.2839], ["Hf", "2i", 0.3313, 0.8396, 0.2135], ["Hf", "2i", 0.3337, 0.3446, 0.7198], ["Hf", "2i", 0.3742, 0.1289, 0.9658], ["Hf", "2i", 0.3745, 0.6322, 0.4668], ["Ti", "2i", 0.1717, 0.6536, 0.778], ["O", "2i", 0.0878, 0.8821, 0.1413], ["O", "2i", 0.0891, 0.3914, 0.6436], ["O", "2i", 0.0993, 0.3963, 0.266], ["O", "2i", 0.1119, 0.9006, 0.7664], ["O", "2i", 0.1325, 0.0999, 0.4898], ["O", "2i", 0.1333, 0.595, 0.9847], ["O", "2i", 0.2387, 0.6975, 0.6185], ["O", "2i", 0.244, 0.2041, 0.1148], ["O", "2i", 0.2573, 0.7997, 0.391], ["O", "2i", 0.2608, 0.303, 0.8926], ["O", "2i", 0.3617, 0.8979, 0.0081], ["O", "2i", 0.3671, 0.4058, 0.5154], ["O", "2i", 0.3897, 0.1007, 0.7346], ["O", "2i", 0.3894, 0.6017, 0.2362], ["O", "2i", 0.4049, 0.6212, 0.8593], ["O", "2i", 0.4131, 0.1202, 0.3599]], "relaxed_in": "r²SCAN", "before_relaxation": {"source": "an ordered model of a disordered alloy, made by putting other elements into a structure from the Materials Project or the Crystallography Open Database and relaxing it with the learned potential PET-OMat", "space_group": "P-1", "cell": {"a": 8.43, "b": 8.496, "c": 9.485, "alpha": 111.02, "beta": 107.59, "gamma": 104.96}, "sites": [["Hf", "2i", 0.1208, 0.3681, 0.0362], ["Hf", "2i", 0.1242, 0.8669, 0.5357], ["Hf", "2i", 0.1652, 0.1609, 0.2837], ["Hf", "2i", 0.3307, 0.8397, 0.2136], ["Hf", "2i", 0.3328, 0.3443, 0.7196], ["Hf", "2i", 0.3739, 0.1291, 0.9649], ["Hf", "2i", 0.375, 0.6326, 0.4662], ["Ti", "2i", 0.1726, 0.6548, 0.7779], ["O", "2i", 0.0875, 0.8815, 0.1442], ["O", "2i", 0.0885, 0.3901, 0.6458], ["O", "2i", 0.1008, 0.3965, 0.2652], ["O", "2i", 0.1119, 0.9002, 0.7654], ["O", "2i", 0.1328, 0.1006, 0.4905], ["O", "2i", 0.1339, 0.5962, 0.987], ["O", "2i", 0.2362, 0.6952, 0.6152], ["O", "2i", 0.2396, 0.1998, 0.1108], ["O", "2i", 0.2611, 0.8029, 0.3936], ["O", "2i", 0.2639, 0.3056, 0.8948], ["O", "2i", 0.3624, 0.8983, 0.0084], ["O", "2i", 0.3666, 0.4052, 0.5146], ["O", "2i", 0.3896, 0.1009, 0.7348], ["O", "2i", 0.3898, 0.6016, 0.2366], ["O", "2i", 0.4062, 0.622, 0.857], ["O", "2i", 0.4129, 0.1211, 0.3573]]}}, "values": {"formation_energy_eV_per_atom": -3.727, "energy_above_hull_meV_per_atom": 16, "cohesive_energy_eV_per_atom": 7.67, "band_gap_eV": 3.3, "density_g_per_cm3": 9.49, "volume_Å3_per_atom": 11.33, "magnetic_order": "none", "formation_energy_with_spin_orbit_eV_per_atom": -3.722, "band_gap_with_spin_orbit_eV": 3.3, "dimensions_of_bonding": 3, "is_polar": false, "nearest_neighbours_Å": {"Ti–O": 1.88, "Hf–O": 2.01}, "neighbours": {"Hf1, Hf2, Hf3, Hf4, Hf5, Hf6 and Hf7": "7 O at 2.01 to 2.28 Å", "Ti": "7 O at 1.88 to 2.31 Å", "O1, O8, O9, O10 and O16": "3 Hf at 2.01 to 2.15 Å", "O2, O7 and O15": "1 Ti at 1.88 to 2.01 Å and 2 Hf at 2.04 to 2.16 Å", "O3": "1 Ti at 2.08 Å and 3 Hf (1 at 2.16, 1 at 2.25 and 1 at 2.27 Å)", "O4 and O6": "3 Hf at 2.10 to 2.20 Å and 1 Ti at 2.27 to 2.31 Å", "O5, O12, O13 and O14": "4 Hf at 2.12 to 2.28 Å", "O11": "3 Hf (1 at 2.12, 1 at 2.23 and 1 at 2.24 Å) and 1 Ti at 2.12 Å"}, "shortest_distances_of_other_pairs_Å": {"Hf–Ti": 3.21, "Hf–Hf": 3.3}, "lowest_mixture_of_other_formulas": [{"formula": "HfO2", "space_group": "P2_1/c", "share_of_atoms": 0.875, "formation_energy_eV_per_atom": -3.802, "structure_is_from": "the Materials Project"}, {"formula": "TiO2", "space_group": "I4_1/amd", "share_of_atoms": 0.125, "formation_energy_eV_per_atom": -3.326, "structure_is_from": "the Materials Project"}], "energy_above_that_mixture_meV_per_atom": 16}, "notes_on_the_results": {"notes": ["Through its 7 O, each Hf shares edges with 5 to 7 Hf and 0 to 2 Ti, and corners with 2 to 4 Hf and 0 to 2 Ti. Through its 7 O, Ti shares edges with 7 Hf, and corners with 4 Hf.", "The TiO₂ in the mixture lies 14 meV per atom below its usual form, which is in space group P4_2/mnm (COD 9001681).", "No moments survive from a start with parallel spins.", "Whether the band gap is direct is left open, since the calculated cell is nearly 4 copies of a smaller one, whose bands it folds together."]}, "run_times": {"relaxation_and_ground_state": ["The learned potential PET-MAD, first guess at the structure, which DFT may not use (48 atoms): 18 s on 4 vCPUs (AMD EPYC).", "r²SCAN single point (48 atoms, 3×3×3 k-mesh, spin-polarised): 68 s on 16 vCPUs (Intel Xeon).", "r²SCAN single point (48 atoms, 80 k-points): 4 s on one H100 GPU.", "r²SCAN single point (48 atoms, 18 k-points): 67 s on 4 vCPUs (Intel Xeon Platinum 8488C).", "r²SCAN relaxation (48 atoms, 3×3×3 k-mesh, 6 steps): 5 s on one H100 GPU.", "r²SCAN single point with band energies (48 atoms, 3×3×3 k-mesh, bands at 96 k-points): 62 s on 16 vCPUs (AMD EPYC).", "r²SCAN single point with band energies (48 atoms, 3×3×3 k-mesh, bands at 45 k-points): 4 s on one H100 GPU.", "r²SCAN+SOC single point with band energies (48 atoms, 18 k-points, bands at 15 k-points): 61 s on 16 vCPUs (AMD EPYC).", "Together these used 57 vCPU-minutes and 13 s of an H100."]}}